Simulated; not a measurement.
{"formula": "LaNb2N3", "space_group": "Immm", "property": "surface energy and work function", "of": {"face": "(0 0 1)", "terminations": ["half a plane of LaN, with NbN at 2.06 Å beneath it as cut", "half a plane of LaN, with NbN at 2.06 Å beneath it as cut"]}, "method": {"name": "r²SCAN on a slab", "program": "dft", "known_error": "In our r²SCAN tests, work functions were 0.2 eV too low on average and up to 0.7 (37 faces of 16 crystals), and five elements' mean surface energies within 21% of measurement; compounds' are untested."}, "notes": ["The surface stress is rough: in our test on one face of a metal, it went from 0.8 to 1.9 N/m with the mesh and the thickness.", "The cut leaves half of one plane on each side, and a face that ends in a whole plane can have very different values.", "The cut breaks 35.1 La–Nb (3.42 to 3.46 Å), 28.0 La–N (2.63 to 2.71 Å), 7.0 La–La (3.34 Å) and 7.0 Nb–N (2.08 Å) bonds per nm², for the two new faces together.", "The slab's two sides end in the same planes, but their atoms may lie differently, so its energy and stress are their means, and any pair of numbers has one for each.", "The slab is bare and stoichiometric. A learned potential (PET-OMat) chose its cut and starting positions, from which r²SCAN relaxed it, with its middle held. A reconstruction may have been missed, and no other thickness was tried."], "caution": "Some of these results are doubtful; see the notes after them.", "values": {"mean_surface_energy_J_per_m2": 1.45, "work_function_eV": [2.2, 2.2], "mean_tensile_surface_stress_averaged_over_directions_N_per_m": 0.6, "outer_atoms_move_out_from_slab_middle_A": [{"La": 0.03, "N": -0.67}, {"La": 0.03, "N": -0.67}]}, "structure": {"cell": {"a": 3.337, "b": 4.274, "c": 11.083}, "sites": [["La", "2a", 0, 0, 0], ["Nb", "4i", 0, 0, 0.312], ["N", "2c", 0.5, 0.5, 0], ["N", "4j", 0.5, 0, 0.1833]], "relaxed_in": "r²SCAN", "starting_structure": "a calculated one from the Alexandria database", "slab": {"atoms": 36, "thickness_A": 16.6, "surface_cell": {"a": 4.27, "b": 6.67, "gamma": 90.0}}}, "ground_state": {"method": "r²SCAN", "program": "dft", "energy_above_hull_meV_per_atom": 23, "magnetic_order": "none"}, "notes_on_the_results": {"notes": ["Those differ slightly, which adds to the error of any difference between the runs, and can by itself fail a check.", "Relaxing forms new Nb–N bonds of 2.15 Å in place of severed ones.", "It moves N atoms by up to 1.8 Å, so the values are of a face that has rearranged, and may no longer end as it was cut."]}, "run_times": {"this_property": ["The learned potential PET-OMat, first guess at the structure, which DFT may not use (6 atoms): 12 s on 4 vCPUs (Intel Xeon).", "The learned potential PET-OMat, screening and relaxations of candidate slabs, 3 runs (at most 112 atoms): from 20 s (1 face) to 3.3 min (13 faces) on 16 vCPUs (AMD EPYC), summing to 4.2 min.", "r²SCAN relaxation in a fixed cell, 2 runs (cell with vacuum): 20 s (30 atoms, 44 k-points, 6 steps) and 72 s (48 atoms, 36 k-points, 7 steps) on 16 vCPUs (AMD EPYC).", "r²SCAN single point, 5 runs: from 16 s (30 atoms, 85 k-points, cell with vacuum) to 85 s (48 atoms, 81 k-points, cell with vacuum) on 16 vCPUs, summing to 3.6 min.", "r²SCAN relaxation in a fixed cell (36 atoms, 54 k-points, cell with vacuum, 8 steps): 6.1 min on 16 vCPUs (AMD EPYC).", "r²SCAN single point (36 atoms, 117 k-points, cell with vacuum): 2.2 min on 16 vCPUs (Intel Xeon).", "Together these used 4.7 vCPU-hours.", "These runs were for 3 cuts of its faces together."]}}